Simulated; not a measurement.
{"formula": "ScAl3N4", "space_group": "Cm", "property": "lattice thermal conductivity", "of": {"temperature_K": 300}, "method": {"name": "the phonons' Boltzmann equation with three-phonon, four-phonon and isotope scattering, and wave-like tunnelling between branches, on forces from r²SCAN", "program": "The DFT code, phono3py 4.13 and FourPhonon 1.3, with our own scripts for the force constants", "known_error": "In our test of r²SCAN near 300 K on 44 crystals that are bonded in three dimensions, it lay typically 13% above single crystals' measured values and 50% above polycrystals', and one in ten was off by a factor of 2."}, "notes": ["The conductivity is the ordered model's. Scattering by disorder is left out, so the disordered alloy's may be several times lower, above all where it mixes unlike masses.", "The conductivity is a mean over directions, for the perfect lattice as it is at 0 K, whether or not that survives to this temperature.", "The force constants were fitted to the forces in 178 randomly displaced supercells, with Born charges found by perturbation theory with r²SCAN.", "The strongest bonds set the cubic forces' share, which says little of a loosely held atom.", "The carriers' medians are weighted by the heat that each mode carries, and that of the free path needn't be the product of the other two. These medians follow whichever modes still carry the heat, so more scattering can raise them.", "Branches are counted from the lowest at each wavevector.", "The phonons' mesh has 1,350 wavevectors, and a listed mode's share of the heat is that of all its equivalent wavevectors together. The modes nearest Γ also stand for the longer waves that the mesh misses, so their shares, and those of the lowest frequencies, depend on the mesh.", "The grains' walls are taken to scatter every phonon.", "Wavevectors q are in the reciprocal axes of the conventional cell.", "The remaining notes are on the crystal's structure and ground state.", "The gap in r²SCAN is typically 20 to 30% too narrow, by our tests."], "structure": {"cell": {"a": 11.564, "b": 3.205, "c": 5.596, "beta": 118.94}, "sites": [["Sc", "2a", 0, 0, 0], ["Al", "2a", 0.2402, 0, 0.8994], ["Al", "2a", 0.4946, 0, 0.4882], ["Al", "2a", 0.7479, 0, 0.4151], ["N", "2a", 0.052, 0, 0.6956], ["N", "2a", 0.3007, 0, 0.2941], ["N", "2a", 0.5628, 0, 0.2479], ["N", "2a", 0.7946, 0, 0.7943]], "relaxed_in": "r²SCAN", "starting_structure": "an ordered model of a disordered alloy, made by putting other elements into a structure from the Materials Project or the Crystallography Open Database and relaxing it with the learned potential PET-OMat"}, "values": {"conductivity_W_per_m_K": 85, "conductivity_by_axis_W_per_m_K": {"a": 76, "b": 110, "c": 73}, "principal_conductivities_W_per_m_K": [70, 76, 110], "isotopically_pure_conductivity_W_per_m_K": 85, "conductivity_in_100_nm_grains_W_per_m_K": 38, "lattice_thermal_diffusivity_mm2_per_s": 36, "isochoric_heat_capacity_MJ_per_m3_K": 2.36, "heat_carriers": {"median_free_path_nm": 130, "median_speed_km_per_s": 5.0, "median_lifetime_ps": 24, "percent_of_heat_capacity_that_carries_half_the_heat": 2.5}, "frequency_below_which_heat_is_carried_cm-1": {"50%": 143, "90%": 337}, "percent_of_heat_by_frequency_cm-1": {"0 to 50": 9, "50 to 100": 22, "100 to 150": 21, "150 to 200": 15, "200 to 250": 10, "250 to 300": 8, "300 to 350": 5, "350 to 400": 3, "400 to 450": 3, "over 450": 3}, "percent_of_heat_by_branch": {"1": 20, "2": 27, "3": 25, "4": 5, "5": 4, "6": 4, "7 to 24": 15}, "modes_that_carry_the_most_heat": [{"branch": 3, "at": "q = (0, 1/15, 0)", "equivalent_wavevectors": 2, "frequency_cm-1": 72, "speed_km_per_s": 9.9, "lifetime_ps": 160, "percent_of_heat": 2.5}, {"branch": 3, "at": "q = (1/5, 0, −1/9)", "equivalent_wavevectors": 2, "frequency_cm-1": 72, "speed_km_per_s": 9.9, "lifetime_ps": 120, "percent_of_heat": 1.8}, {"branch": 3, "at": "q = (1/5, 1/15, 0)", "equivalent_wavevectors": 4, "frequency_cm-1": 92, "speed_km_per_s": 9.6, "lifetime_ps": 71, "percent_of_heat": 1.7}, {"branch": 3, "at": "q = (1/5, 1/15, −1/9)", "equivalent_wavevectors": 4, "frequency_cm-1": 99, "speed_km_per_s": 9.6, "lifetime_ps": 63, "percent_of_heat": 1.5}, {"branch": 3, "at": "q = (0, 1/15, 1/9)", "equivalent_wavevectors": 4, "frequency_cm-1": 100, "speed_km_per_s": 9.5, "lifetime_ps": 62, "percent_of_heat": 1.4}, {"branch": 3, "at": "q = (0, 0, 1/9)", "equivalent_wavevectors": 2, "frequency_cm-1": 75, "speed_km_per_s": 9.9, "lifetime_ps": 91, "percent_of_heat": 1.4}, {"branch": 1, "at": "q = (1/5, 0, 0)", "equivalent_wavevectors": 2, "frequency_cm-1": 35, "speed_km_per_s": 5.3, "lifetime_ps": 280, "percent_of_heat": 1.1}, {"branch": 2, "at": "q = (0, 1/15, 0)", "equivalent_wavevectors": 2, "frequency_cm-1": 37, "speed_km_per_s": 5.5, "lifetime_ps": 220, "percent_of_heat": 1.1}], "heat_capacity_weighted_anharmonic_linewidth_percent_of_frequency": 0.31, "cubic_forces_at_classical_thermal_displacements_percent_of_harmonic": 13, "four_phonon_percent_of_heat_carrying_phonons_scattering": 2, "tunnelling_percent_of_conductivity": 0}, "ground_state": {"method": "r²SCAN", "program": "dft", "energy_above_hull_meV_per_atom": 157, "magnetic_order": "none"}, "notes_on_the_results": {"notes": ["The direction of the lowest principal value lies 14° from the normal to a and b.", "The conductivity would be 2% higher without four-phonon scattering, and 5% lower in the relaxation-time approximation.", "Our own correction for the longest sound waves, which phono3py's mesh samples poorly, gives 10% of the conductivity.", "A separate calculation of its harmonic spectrum, by frozen waves, found no imaginary mode at its own wavevectors."]}, "run_times": {"this_property": ["Drawing of randomly displaced supercells: 2 s on 4 vCPUs (AMD EPYC).", "r²SCAN single point, 182 runs: from 4 s (24 atoms, 2×2×2 k-mesh) to 15 s (40 atoms, 12 k-points) on 4 vCPUs (AMD EPYC), summing to 26 min.", "r²SCAN DFPT permittivity and Born charges with their ground state (8 atoms, 96 k-points, further k-points of its own for the field's response): 5 s on 16 vCPUs (AMD EPYC).", "phono3py and FourPhonon, phonon Boltzmann transport with three-phonon scattering and randomly sampled four-phonon processes, after a fit of force constants to given forces (8 atoms, 1,350 three-phonon q-points): 7.0 min on 16 vCPUs (AMD EPYC).", "Together these used 3.6 vCPU-hours."]}}